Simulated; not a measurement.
{"material": "a (111) superlattice of perovskite SrTiO₃ and LaScO₃, with 1 and 1 planes of cations in turn, stress-free", "wanted": "its permittivity, soft modes and gap, as a capacitor's dielectric", "series": ["a (111) superlattice of perovskite SrTiO₃ and another oxide, with 1 and 1 planes of cations in turn, stress-free: that oxide changes", "a (hkl) superlattice of perovskite SrTiO₃ and LaScO₃, with 1 and 1 planes of cations in turn, stress-free: the layers' plane changes", "a (111) superlattice of perovskite SrTiO₃ and LaScO₃, stress-free: the number of planes of each changes"], "method": "Plane-wave PAW DFT in VASP 6.6.1 (a patched build, r10), at 0 K and without spin, in a neutral periodic cell, Sr₄La₄Ti₄Sc₄O₂₄. It has a cutoff of 600 eV, mostly the GW potentials, a correction for Pulay stress, and 8 k-points, moved a quarter of a step off Γ. The learned potential PET-MAD searched for distortions from 34 shaken starts, and PBEsol relaxed its lowest minimum. Each functional relaxed the atoms and the lattice itself, and went on downhill wherever a vibration at Γ was unstable, alone or with a strain, whose stiffness was taken from the learned potential. So only distortions with this cell's period were tried. Force constants are by central differences: along all 117 directions in PBEsol, and along the soft and polar ones (16 in r²SCAN+rVV10 and 16 in the LDA) in the others, with PBEsol's between the rest. Optical permittivities and Born charges are by perturbation theory, which VASP doesn't have for meta-GGAs. So each permittivity that is labelled r²SCAN+rVV10 has that functional's structure and forces, but PBEsol's optical part and Born charges on that structure. For fields of 1 MV/cm, the atoms are relaxed at fixed strain under the field's forces on their zero-field Born charges, with the symmetry that the field leaves. Gaps are on a finer mesh through Γ. A hybrid's is for the r²SCAN+rVV10 structure, as PBEsol's gap there plus the hybrid's change from it on a coarse mesh. The dielectric-dependent hybrid is PBE0 with its share of exact exchange set to 1 over PBEsol's mean optical permittivity there.", "definitions": "Permittivities are relative and at fixed strain, for one domain with classical ions at 0 K, and have no part from moving walls, hopping defects or carriers. a, b and c are the conventional axes of the ideal perovskite structure, as this cell deforms them. Where it shears them, values along a, b and c are along the three perpendicular directions that lie nearest to them. A mean is a third of the trace. A numerical range is for every force constant being 0.1 eV/Å² stiffer or softer, and a permittivity is given as over a value where a direction that carries a dipole is too flat to resolve. The permittivity between two fields is the change in electric displacement over the change in field, each applied to the relaxed cell. An axis's soft mode is the lowest transverse vibration that gives at least a tenth of the ions' permittivity along it, or else the one that gives most. Where several give about a tenth, a slight change in the forces can change which that is. A negative frequency is an imaginary one. A polar distortion is one that allows a polarisation which the ions on their ideal sites wouldn't, and may be only a dopant's off-centring. Shifts are from the nearest ideal sites, less the anions' mean shift. Their polarisation has no part from the electrons, and includes that of the atoms that move around a dopant or vacancy, which isn't ferroelectricity. Space groups hold within 0.012 Å, and coordinations are Hoppe's effective ones. A cell's framework is the bonds of the cations on Ti's sites, up to 1.3 times each one's mean length. The cell counts as its phase while it keeps most of the ideal framework's bonds, gains few others, and keeps roughly its shape, so it may be tilted, distorted, or rebuilt around a dopant.", "known_errors": ["Against measurements, where the first method is judged by marks that were set beforehand. In these checks alone, a cell with any polar distortion counts as having a 1/ε of 0, since none of the measured crystals is ferroelectric.", "1/ε of titanates and KTaO₃ at room temperature, in r²SCAN+rVV10, PBEsol and the LDA: 5 values are off by a mean 46%, 61% and 32%, or with signs −43%, −61% and −12% (mark 20%). That misses. Scored again afterwards, with each polar cell's own permittivity: 5 values are off by a mean 36%, 42% and 32%, or with signs −33%, −41% and −12%.", "1/ε of rutile, titanates and BaZrO₃ under 50 K, in r²SCAN+rVV10, PBEsol and the LDA: 6 values are off by a mean 32%, 49% and 31%, or with signs −27%, −49% and −2.7% (mark 20%). That misses.", "1/ε between undoped oxides or their axes, in r²SCAN+rVV10, PBEsol and the LDA: 20 changes are off by 23%, 24% and 26% of their mean size (mark 50%); the sign is right in 20, 20 and 20 of 20 (mark 80%). That passes. Scored again afterwards, with each polar cell's own permittivity: 20 changes are off by 24%, 26% and 26% of their mean size; the sign is right in 20, 19 and 20 of 20.", "Whether a crystal, alloy or strained film is ferroelectric when cold, in r²SCAN+rVV10, PBEsol and the LDA: it's right in 17, 15 and 17 of 19 (mark 80%). That passes.", "SrTiO₃'s permittivity between ±1 MV/cm at room temperature, from a fit that is probably extrapolated, and which of two directions in rutile a field lowers more, in r²SCAN+rVV10, PBEsol and the LDA: 1 value is off by 39%, 54% and 17%, or with signs 39%, 54% and 17% (mark 30%); the sign is right in 1, 1 and 1 of 1 (mark 100%). That misses.", "Undoped oxides' soft modes at room temperature, in r²SCAN+rVV10, PBEsol and the LDA: 11 values are off by a mean 17%, 27% and 15%, or with signs −14%, −27% and −9% (mark 15%). That misses.", "Undoped oxides' lattice constants at room temperature, in r²SCAN+rVV10, PBEsol and the LDA: 12 values are off by a mean 0.2%, 0.3% and 1.2%, or with signs −0.2%, −0.3% and −1.2% (mark 0.5%). That passes.", "Undoped oxides' optical permittivity, which for the first method is PBEsol's on its structure, in r²SCAN+rVV10, PBEsol and the LDA: 7 values are off by a mean 15%, 16% and 15%, or with signs 15%, 16% and 15% (mark 10%). That misses.", "Undoped oxides' gaps, mostly optical ones, in HSE06, the dielectric-dependent hybrid, r²SCAN+rVV10, PBEsol and the LDA: 18 values are off by a mean 8%, 6%, 29%, 42% and 40%, or with signs −2.6%, 3.0%, −29%, −42% and −40% (mark 10%); 11 changes are off by 38%, 20%, 38%, 48% and 43% of their mean size (mark 50%); the sign is right in 10, 11, 10, 9 and 10 of 11 (mark 80%). That passes.", "No superlattice has a check against measurements.", "Undoped SrTiO₃ is slightly ferroelectric here in r²SCAN+rVV10 and PBEsol, but not in the LDA, so a change that undoes this can raise its permittivity. The real crystal isn't polar even when cold, because of its ions' quantum motion, which is left out here.", "A ferroelectric cell's permittivity is that of one frozen domain. So a dopant or strain that makes it more polar can lower it here, and yet raise it at room temperature, by bringing the Curie point nearer. No such permittivity has a check against measurements.", "A finer k-mesh moved a soft mode's force constant by up to 0.1 eV/Å² in rutile, anatase and SrTiO₃, which is about 3% of a permittivity of 100, and 30% of one of 1,000. Equivalent axes can differ by as much. Four cases were repeated whole on finer meshes, which moved their gaps by under 1%.", "In the first 63 repeats in Quantum ESPRESSO, with other potentials, PBEsol's 1/ε differed by a median 3%. Soft crystals differed more: KTaO₃'s permittivity was about 330 here and 2,500 there, and BaO's 109 and 75.", "The learned potential slightly favours polar forms. Of the first 135 cells that were searched again from another seed, two ended lower, by 1 and 4 meV per formula unit. "], "doubts": ["Some of these results are doubtful; see the notes after them."], "static_permittivity_normal_to_the_layers": {"r²SCAN+rVV10": 42.9, "PBEsol": 45.4, "LDA": 41.2}, "static_permittivity_along_a_b_c": {"r²SCAN+rVV10": [40.9, 41.5, 40.9], "PBEsol": [43.7, 45.0, 43.7], "LDA": [39.6, 40.5, 39.6]}, "mean_static_permittivity": {"r²SCAN+rVV10": 41.1, "PBEsol": 44.1, "LDA": 39.9}, "principal_static_permittivities": {"r²SCAN+rVV10": [37.9, 41.9, 43.6], "PBEsol": [41.3, 45.4, 45.6], "LDA": [37.3, 40.8, 41.5]}, "optical_permittivity_along_a_b_c": {"PBEsol on the r²SCAN+rVV10 structure": [5.47, 5.43, 5.47], "PBEsol": [5.47, 5.42, 5.47], "LDA": [5.49, 5.44, 5.49]}, "normal to the layers": {"static_permittivity's_numerical_range": {"r²SCAN+rVV10": [42.0, 43.9], "PBEsol": [44.4, 46.6], "LDA": [40.3, 42.1]}, "permittivity_between_fields_of_±1_MV_per_cm": {"r²SCAN+rVV10": 42.9, "PBEsol": 45.1, "LDA": 41.0}, "polarisation_gained_in_each_field_uC_per_cm2": {"r²SCAN+rVV10": [3.7, 3.72], "PBEsol": [3.89, 3.92], "LDA": [3.53, 3.56]}, "energy_stored_in_each_field_J_per_cm3": {"r²SCAN+rVV10": [1.84, 1.86], "PBEsol": [1.93, 1.95], "LDA": [1.75, 1.77]}}, "soft_mode_along_a_b_c_per_cm": {"r²SCAN+rVV10": [162, 136, 162], "PBEsol": [161, 132, 161], "LDA": [167, 139, 167]}, "its_share_of_the_ions'_permittivity": {"r²SCAN+rVV10": [0.12, 0.17, 0.12], "PBEsol": [0.1, 0.15, 0.1], "LDA": [0.14, 0.12, 0.14]}, "the_cell's_lowest_and_highest_optical_vibration_per_cm": {"PBEsol": [71, 742]}, "gap_eV": {"r²SCAN+rVV10": 3.41, "PBEsol": 2.95, "LDA": 2.93, "HSE06": 4.63, "dielectric-dependent hybrid": 4.72}, "dielectric-dependent_hybrid's_share_of_exact_exchange": 0.183, "space_group": {"r²SCAN+rVV10": "Pc, with a polar distortion", "PBEsol": "Pc, with a polar distortion", "LDA": "Pc, with a polar distortion"}, "a_b_c_A": {"r²SCAN+rVV10": [3.972, 3.962, 3.972], "PBEsol": [3.963, 3.951, 3.963], "LDA": [3.928, 3.916, 3.928]}, "angles_deg": {"r²SCAN+rVV10": [90.1, 89.8, 89.9], "PBEsol": [90.1, 89.6, 89.9], "LDA": [90.1, 89.7, 89.9]}, "volume_per_formula_unit_A3": {"r²SCAN+rVV10": 62.52, "PBEsol": 62.04, "LDA": 60.42}, "mean_polar_shift_of_Ti_along_a_b_c_A": {"r²SCAN+rVV10": [0.005, -0.013, -0.005], "PBEsol": [0.006, -0.012, -0.006], "LDA": [0.006, -0.01, -0.006]}, "polarisation_of_the_ions'_shifts_by_formal_charges_uC_per_cm2": {"r²SCAN+rVV10": 2.6, "PBEsol": 2.9, "LDA": 2.6}, "mean_angle_at_the_anions_that_join_octahedra_deg": {"r²SCAN+rVV10": 157.7, "PBEsol": 156.6, "LDA": 156.7}, "what_explains_them_in_r²SCAN+rVV10": {"by_element": {"Sr": {"mean_bond_A": 2.674, "shortest_bond_A": 2.495, "coordination": 9.0, "largest_shift_A": 0.13, "mean_PBEsol_born_charge_along_a_b_c_e": [2.54, 2.45, 2.54]}, "La": {"mean_bond_A": 2.567, "shortest_bond_A": 2.411, "coordination": 7.6, "largest_shift_A": 0.19, "mean_PBEsol_born_charge_along_a_b_c_e": [4.32, 4.18, 4.32]}, "Sc": {"mean_bond_A": 2.084, "shortest_bond_A": 2.079, "coordination": 6.0, "largest_shift_A": 0.02, "mean_PBEsol_born_charge_along_a_b_c_e": [4.69, 4.69, 4.69]}, "Ti": {"mean_bond_A": 1.962, "shortest_bond_A": 1.942, "coordination": 6.0, "largest_shift_A": 0.02, "mean_PBEsol_born_charge_along_a_b_c_e": [5.92, 5.94, 5.92]}, "O": {"largest_shift_A": 0.46, "mean_PBEsol_born_charge_along_a_b_c_e": [-2.91, -2.88, -2.91]}}, "framework's_bonds": {"ideal": 48, "lost": 0, "new": 0}, "valence_edge": {"over_the_mean_potential_at_the_oxygen_cores_eV": 121.76, "elements'_shares": {"O": 0.95}}, "conduction_edge": {"over_the_mean_potential_at_the_oxygen_cores_eV": 125.16, "elements'_shares": {"Ti": 0.73, "Sc": 0.13, "La": 0.06, "O": 0.06}}}, "changes": {"from": "perovskite SrTiO₃, stress-free", "1000 over the mean static permittivity": {"r²SCAN+rVV10": 22.8, "PBEsol": 19.6, "LDA": 23.6, "methods_agree_on_the_sign": "yes"}, "the gap, in eV": {"r²SCAN+rVV10": 1.03, "PBEsol": 0.83, "LDA": 0.95, "HSE06": 1.14, "dielectric-dependent hybrid": 1.3, "methods_agree_on_the_sign": "yes"}}, "r²SCAN+rVV10_structure": {"cell_A": [[7.944, 0.007, 0.014], [0.007, 7.925, -0.007], [0.014, -0.007, 7.944]], "fractional_positions": {"Sr": "0.0093 0.9992 0.0133; 0.9867 0.4992 0.4907; 0.5093 0.9992 0.5133; 0.4867 0.4992 0.9907", "La": "0.0198 0.9993 0.5123; 0.9877 0.4993 0.9802; 0.5198 0.9993 0.0123; 0.4877 0.4993 0.4802", "Sc": "0.2488 0.2495 0.2480; 0.2520 0.7495 0.7512; 0.7488 0.2495 0.7480; 0.7520 0.7495 0.2512", "Ti": "0.2509 0.2488 0.7505; 0.2495 0.7488 0.2491; 0.7509 0.2488 0.2505; 0.7495 0.7488 0.7491", "O": "0.2144 0.2903 0.9919; 0.9921 0.2101 0.2875; 0.2840 0.9924 0.2040; 0.2746 0.2163 0.5078; 0.0070 0.2857 0.7246; 0.2113 0.0082 0.7723; 0.2125 0.7101 0.0079; 0.0081 0.7903 0.2856; 0.2277 0.5082 0.2887; 0.2754 0.7857 0.4930; 0.9922 0.7163 0.7254; 0.2960 0.4924 0.7160; 0.7746 0.2163 0.0078; 0.5070 0.2857 0.2246; 0.7113 0.0082 0.2723; 0.7144 0.2903 0.4919; 0.4921 0.2101 0.7875; 0.7840 0.9924 0.7040; 0.7754 0.7857 0.9930; 0.4922 0.7163 0.2254; 0.7960 0.4924 0.2160; 0.7125 0.7101 0.5079; 0.5081 0.7903 0.7856; 0.7277 0.5082 0.7887"}}, "notes_on_the_results": {"doubts": ["In r²SCAN+rVV10, PBEsol and the LDA the cell is polar, so its permittivity may be a frozen ferroelectric's, and far from that at room temperature."]}, "run_times": ["a search with the learned potential PET-MAD, 3 runs (20 to 40 atoms): 70 to 157 s each on 16 vCPUs (AMD EPYC).", "PBEsol relaxation in VASP, 2 runs (40 atoms): 156 to 585 s each on 32 vCPUs (AMD EPYC, Intel Xeon).", "PBEsol forces on displaced atoms in VASP, 4 runs (40 atoms): 2,125 to 2,596 s each on 32 vCPUs (AMD EPYC).", "r²SCAN+rVV10 relaxation in VASP (40 atoms): 1,484 s on 32 vCPUs (AMD EPYC).", "PBEsol permittivity and Born charges by perturbation theory in VASP, 2 runs (40 atoms): 2,263 to 3,025 s each on 32 vCPUs (AMD EPYC).", "r²SCAN+rVV10 forces on displaced atoms in VASP, 4 runs (40 atoms): 1,328 to 1,640 s each on 32 vCPUs (AMD EPYC, Intel Xeon).", "r²SCAN+rVV10 relaxation under constant forces in VASP, 2 runs (40 atoms): 1,599 to 1,700 s each on 32 vCPUs (AMD EPYC).", "r²SCAN+rVV10 levels on a fine mesh in VASP (40 atoms): 1,204 s on 32 vCPUs (AMD EPYC).", "PBEsol relaxation under constant forces in VASP, 2 runs (40 atoms): 440 to 507 s each on 32 vCPUs (AMD EPYC).", "PBEsol levels on a fine mesh in VASP, 2 runs (40 atoms): 717 to 855 s each on 32 vCPUs (AMD EPYC).", "LDA relaxation in VASP (40 atoms): 474 s on 32 vCPUs (Intel Xeon).", "LDA forces on displaced atoms in VASP, 2 runs (40 atoms): 299 to 2,159 s each on 32 vCPUs (AMD EPYC).", "LDA permittivity and Born charges by perturbation theory in VASP (40 atoms): 2,226 s on 32 vCPUs (AMD EPYC).", "LDA relaxation under constant forces in VASP, 2 runs (40 atoms): 405 to 444 s each on 32 vCPUs (AMD EPYC).", "LDA levels on a fine mesh in VASP (40 atoms): 839 s on 32 vCPUs (AMD EPYC).", "HSE06 single point in VASP, 3 runs (20 to 40 atoms): 371 to 1,539 s each on 32 vCPUs (AMD EPYC).", "dielectric-dependent hybrid single point in VASP (40 atoms): 1,336 s on 32 vCPUs (AMD EPYC).", "PBEsol relaxation in VASP, 4 runs (20 atoms): 125 to 726 s each on 16 vCPUs (AMD EPYC).", "PBEsol forces on displaced atoms in VASP, 4 runs (20 atoms): 819 to 1,289 s each on 16 vCPUs (AMD EPYC).", "r²SCAN+rVV10 relaxation in VASP, 3 runs (20 atoms): 293 to 1,237 s each on 16 vCPUs (AMD EPYC, Intel Xeon).", "PBEsol permittivity and Born charges by perturbation theory in VASP, 2 runs (20 atoms): 1,308 to 2,696 s each on 16 vCPUs (AMD EPYC).", "r²SCAN+rVV10 forces on displaced atoms in VASP, 5 runs (20 atoms): 593 to 1,093 s each on 16 vCPUs (AMD EPYC, Intel Xeon).", "LDA relaxation in VASP, 2 runs (20 atoms): 294 to 856 s each on 16 vCPUs (AMD EPYC).", "LDA forces on displaced atoms in VASP, 3 runs (20 atoms): 135 to 513 s each on 16 vCPUs (AMD EPYC).", "PBEsol levels on a fine mesh in VASP, 2 runs (20 atoms): 169 to 176 s each on 16 vCPUs (AMD EPYC)."]}